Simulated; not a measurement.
{"formula": "Ni2Te3", "space_group": "R-3c", "property": "Bader charges", "method": {"name": "r²SCAN, with Bader's analysis of the density", "program": "our DFT code", "known_error": "In our tests on over 100 crystals, our DFT code's and VASP's mean charges of an element differed by 0.01 e in the median, and by about 0.3 e at most, in perchlorates, where our DFT code's match a calculation with all the electrons."}, "notes": ["A Bader charge is not an oxidation state: in a salt it's usually smaller, and in an alloy it also counts how the atoms share the space.", "Our own script averages the atoms' charges, and gives any maximum of the density on a bond between two like atoms of a non-metal or metalloid to those atoms.", "Electrons between the atoms, as in an electride, count as an atom's unless the density has a maximum there.", "The values leave out spin–orbit coupling."], "structure": {"cell": {"a": 6.599, "c": 17.171}, "sites": [["Ni", "12c", 0, 0, 0.1522], ["Te", "18e", 0.3073, 0, 0.25]], "relaxed_in": "r²SCAN", "starting_structure": "a calculated one from the Open Quantum Materials Database"}, "values": {"mean_charges_e": {"Ni": 0.11, "Te": -0.07}, "mean_basin_volumes_Å3": {"Ni": 12.8, "Te": 27.5}}, "ground_state": {"method": "r²SCAN", "program": "our DFT code", "energy_above_hull_meV_per_atom": 56, "magnetic_order": "none"}, "notes_on_the_results": {"notes": ["The remaining notes are on the crystal's structure and ground state.", "Another structure of this formula, one built by analogy with a form of Pt₂Te₃, in space group R-3m, lies 22 meV per atom below the crystal."]}, "run_times": {"this_property": ["Our DFT code, r²SCAN single point with Bader charges (10 atoms, 432 k-points): 51 s on 4 vCPUs (Intel Xeon)."]}}